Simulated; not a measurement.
{"formula": "Zn3(VO)2(PO4)4", "space_group": "Fmm2", "property": "electronic permittivity and Born charges", "method": {"name": "HSE06 perturbation theory, with the ions held, on the structure from r²SCAN", "program": "dft", "known_error": "In our tests of HSE06 on 19 crystals without moments, the electronic permittivity was typically 2% from the measured one, and at worst 35% too low."}, "notes": ["The indices and the reflectance, at normal incidence, hold well below the gap and above the vibrations, and the polarisability is by Clausius and Mossotti's relation. A single permittivity is a mean over directions, and the single index and the reflectance follow from the mean electronic permittivity. The principal indices are listed lowest first, and the birefringence is their spread.", "Tensors have x along a and y in the plane of a and b, and a Born tensor is that of the atom at its site's listed position, with a row for each direction of the field. An element's sites are numbered in the structure's order.", "The structure's stability wasn't tested in HSE06.", "The remaining notes are on the crystal's structure and ground state.", "The gap in r²SCAN is typically 20 to 30% too narrow, by our tests."], "values": {"electronic_permittivity": 3.05, "refractive_index": 1.75, "principal_refractive_indices": [1.636, 1.776, 1.82], "birefringence": 0.184, "reflectance_below_the_gap": 0.074, "electronic_polarisability_Å3_per_formula_unit": 33.7, "electronic_permittivity_tensor": [[3.15, 0, 0], [0, 3.31, 0], [0, 0, 2.68]], "born_charges_e": [{"site": "Zn1", "mean": 2.3, "tensor": [[2.21, 0, 0], [0, 2.16, 0], [0, 0, 2.53]]}, {"site": "Zn2", "mean": 2.38, "tensor": [[2.32, 0, 0], [0, 2.4, -0.01], [0, 0.14, 2.43]]}, {"site": "V", "mean": 4.56, "tensor": [[5.16, 1.27, 0], [-0.66, 5.61, 0], [0, 0, 2.91]]}, {"site": "P1", "mean": 3.82, "tensor": [[4.83, 0, 0], [0, 3.16, -0.01], [0, 0.07, 3.47]]}, {"site": "P2", "mean": 4.26, "tensor": [[3.46, 0, 0.06], [0, 6.25, 0], [-0.2, 0, 3.08]]}, {"site": "O1", "mean": -0.86, "tensor": [[-0.38, -0.11, 0], [0.12, -0.33, 0], [0, 0, -1.87]]}, {"site": "O2", "mean": -1.64, "tensor": [[-1.27, 0, 0], [0, -1.73, 0.88], [0, 0.71, -1.93]]}, {"site": "O3", "mean": -1.63, "tensor": [[-1.16, 0, 0], [0, -1.11, -0.56], [0, -0.55, -2.6]]}, {"site": "O4", "mean": -1.81, "tensor": [[-1.99, 0, 0.73], [0, -1.93, 0], [0.63, 0, -1.52]]}, {"site": "O5", "mean": -1.58, "tensor": [[-1.64, 0, -0.69], [0, -1.33, 0], [-0.63, 0, -1.78]]}, {"site": "O6", "mean": -2.15, "tensor": [[-3.88, 0.29, 0.45], [0.28, -1.59, 0.27], [0.3, 0.21, -0.97]]}, {"site": "O7", "mean": -2.18, "tensor": [[-1.34, 0.81, 0.02], [0.65, -4.45, 0.26], [0, 0.15, -0.75]]}]}, "structure": {"cell": {"a": 12.156, "b": 12.318, "c": 9.282}, "sites": [["Zn", "4a", 0, 0, 0], ["Zn", "8c", 0, 0.119, 0.3936], ["V", "8b", 0.25, 0.25, 0.2121], ["P", "8c", 0, 0.1889, 0.7412], ["P", "8d", 0.1953, 0, 0.2383], ["O", "8b", 0.25, 0.25, 0.0437], ["O", "8c", 0, 0.1161, 0.8673], ["O", "8c", 0, 0.1416, 0.5935], ["O", "8d", 0.1109, 0, 0.3637], ["O", "8d", 0.1398, 0, 0.0939], ["O", "16e", 0.0985, 0.2274, 0.2623], ["O", "16e", 0.2318, 0.1027, 0.7586]], "relaxed_in": "r²SCAN", "starting_structure": "a calculated one from the Alexandria database"}, "ground_state": {"method": "r²SCAN", "program": "dft", "energy_above_hull_meV_per_atom": 48, "magnetic_order": "none"}, "run_times": {"this_property": ["HSE06 single point (27 atoms, 16 k-points): 56 s on 16 vCPUs (Intel Xeon).", "HSE06 DFPT permittivity and Born charges with their ground state (27 atoms, 16 k-points, further k-points of its own for the field's response): 2.4 min on 16 vCPUs (Intel Xeon).", "Together these used 53 vCPU-minutes."]}}